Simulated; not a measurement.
{"material": "amorphous Hf₀.₇Nb₀.₃O₁.₈₄N₀.₂ on InGaAs₂", "family": "amorphous insulators on silicon, germanium and other cubic channels", "design": {"channel": "InGaAs2", "host": "Hf", "guest": "Nb", "share": 0.3, "nitrogen": 0.1}, "what": "one cell of amorphous Hf₀.₇Nb₀.₃O₁.₈₄N₀.₂", "formula": "Hf23Nb10N6O62", "method": "Quenched from the melt with the learned potential PET-MAD, which also gave the vibrations, and relaxed with its cell in r²SCAN (our DFT code). The gap with vibrations is from one snapshot, so its difference from the gap at rest is noisy. A gap is at Γ. It passes over one filled level for every 20 anions, and up to as many empty ones that are spread over fewer than ten atoms. The optical permittivity is from r²SCAN in VASP.", "check_against_measurements": {"summary": "This method failed its check, against internal photoemission from one group on 12 channels and photoemission from seven groups on silicon. Between channels, a change in the insulator's conduction edge over the channel's valence edge was 0.68 eV off (root mean square), where 0.5 was allowed and predicting no change gives 0.70. A change of insulator was 0.69 eV off for electrons, against 0.64, and 0.87 for holes, against 0.92. Without silica, both were about twice as far off as predicting no change. Against internal photoemission, the conduction edges of insulators other than silica lay 0.5 eV too low on silicon, on average, and 0.5 eV too high on germanium. Barriers for holes were 0.7 eV too high on average, and Al₂O₃'s and HfO₂'s on silicon 0.9 to 2.3 eV too high. Nine of the alloy channels weren't compared, SiGe among them. The channel's gap, which the barrier for electrons subtracts, is unchecked, as are the density, the permittivity and the bonds.", "properties": {}}, "caveats": ["By our own rule, a cell is partly crystallised if its cations' strongest Bragg peak is over half a perfect crystal's. Glassy ones have 0.15 to 0.4 of it, and some lie between.", "The hybrid's gaps of these glasses can miss those of real films by about 2 eV either way. Silica's is 9.9 eV against a measured 8.9 (Afanas'ev and Stesmans, 2000)."], "quench_ps": 14.4, "partly_crystallised": false, "density_g_cm3": 7.346, "optical_permittivity_zz": 4.602, "gap_ev": {"r2scan": 3.465, "hse06": 4.388, "dielectric_dependent_pbe0": 4.877, "dielectric_dependent_pbe0_with_vibrations": 4.396}, "cations": {"Hf": {"anions_around": 6.435, "median_bond_angstrom": 2.117}, "Nb": {"anions_around": 5.2, "median_bond_angstrom": 1.958}}, "largest_force_left_ev_angstrom": 0.052, "structure_from_learned_potential": {"lattice_angstrom": [[11.135, 0.0, 0.0], [0.0, 11.135, 0.0], [0.0, 0.0, 11.135]], "sites_fractional": [["O", 0.9814, 0.3555, 0.7122], ["O", 0.262, 0.297, 0.3459], ["O", 0.7814, 0.5509, 0.5115], ["O", 0.9316, 0.3724, 0.1731], ["Nb", 0.3399, 0.3681, 0.4941], ["O", 0.6596, 0.8833, 0.7597], ["O", 0.821, 0.3013, 0.905], ["O", 0.6076, 0.639, 0.1161], ["N", 0.8486, 0.9693, 0.4461], ["Hf", 0.2524, 0.5928, 0.0263], ["Hf", 0.4621, 0.6983, 0.4953], ["O", 0.5229, 0.6664, 0.876], ["O", 0.3203, 0.5967, 0.2066], ["Hf", 0.4514, 0.2081, 0.6983], ["O", 0.1878, 0.2027, 0.1418], ["O", 0.438, 0.0285, 0.085], ["Hf", 0.2639, 0.8989, 0.4069], ["O", 0.5563, 0.5535, 0.599], ["O", 0.3865, 0.3921, 0.6672], ["O", 0.1858, 0.9515, 0.997], ["Nb", 0.8528, 0.248, 0.7576], ["O", 0.9584, 0.9211, 0.9029], ["O", 0.393, 0.4682, 0.9594], ["Hf", 0.2611, 0.2974, 0.9912], ["O", 0.6346, 0.1995, 0.062], ["Hf", 0.8762, 0.7767, 0.8243], ["Hf", 0.9866, 0.9609, 0.5706], ["O", 0.0987, 0.4758, 0.3321], ["O", 0.0, 0.6547, 0.8124], ["O", 0.7644, 0.6114, 0.7755], ["Nb", 0.6497, 0.0379, 0.8364], ["N", 0.7893, 0.7275, 0.9886], ["O", 0.7067, 0.9964, 0.9828], ["Nb", 0.7189, 0.5499, 0.3524], ["Hf", 0.2135, 0.6072, 0.352], ["O", 0.1473, 0.5745, 0.6194], ["Hf", 0.7961, 0.2861, 0.0943], ["Hf", 0.1489, 0.167, 0.4448], ["Nb", 0.0304, 0.0552, 0.9737], ["O", 0.2669, 0.956, 0.2259], ["O", 0.6881, 0.3795, 0.3236], ["Hf", 0.6632, 0.5877, 0.9453], ["N", 0.4829, 0.2713, 0.4933], ["O", 0.0419, 0.1316, 0.5962], ["Nb", 0.7003, 0.5056, 0.6602], ["Hf", 0.4283, 0.5406, 0.7862], ["Hf", 0.9063, 0.0423, 0.2882], ["Hf", 0.0844, 0.5069, 0.7615], ["O", 0.6917, 0.1331, 0.4885], ["O", 0.2935, 0.1346, 0.6848], ["O", 0.2626, 0.7181, 0.493], ["O", 0.5919, 0.4512, 0.8179], ["O", 0.3619, 0.5259, 0.4405], ["O", 0.5436, 0.048, 0.6524], ["O", 0.57, 0.6289, 0.3552], ["O", 0.7436, 0.3423, 0.653], ["N", 0.3497, 0.7735, 0.0534], ["O", 0.395, 0.2517, 0.8671], ["O", 0.7644, 0.1544, 0.2417], ["O", 0.7886, 0.9276, 0.1951], ["Hf", 0.2236, 0.7358, 0.6773], ["Hf", 0.7123, 0.9583, 0.5766], ["O", 0.4116, 0.7964, 0.3456], ["O", 0.0968, 0.9815, 0.4243], ["Nb", 0.6137, 0.2287, 0.3884], ["O", 0.4826, 0.986, 0.8638], ["O", 0.6782, 0.4253, 0.0394], ["O", 0.1005, 0.8534, 0.6497], ["O", 0.408, 0.6938, 0.6741], ["O", 0.1904, 0.3067, 0.5636], ["O", 0.2451, 0.6056, 0.8327], ["O", 0.3047, 0.0829, 0.4009], ["O", 0.1464, 0.7687, 0.3095], ["O", 0.4082, 0.272, 0.1015], ["O", 0.182, 0.3691, 0.8296], ["O", 0.5263, 0.1244, 0.282], ["O", 0.1112, 0.6912, 0.06], ["O", 0.1719, 0.1531, 0.9128], ["O", 0.9228, 0.154, 0.0532], ["Hf", 0.5342, 0.3176, 0.969], ["Hf", 0.1429, 0.8429, 0.145], ["O", 0.8566, 0.8619, 0.6615], ["O", 0.5846, 0.8248, 0.5466], ["O", 0.0223, 0.1939, 0.3222], ["N", 0.812, 0.6484, 0.2581], ["Hf", 0.4676, 0.8827, 0.7043], ["O", 0.3512, 0.8967, 0.571], ["Hf", 0.4645, 0.7204, 0.1915], ["Hf", 0.3429, 0.1274, 0.2182], ["Nb", 0.7453, 0.7637, 0.1468], ["Hf", 0.1405, 0.2154, 0.7366], ["N", 0.1648, 0.4336, 0.0826], ["O", 0.779, 0.0876, 0.7157], ["O", 0.3134, 0.8539, 0.8098], ["O", 0.6029, 0.2062, 0.8228], ["Hf", 0.6337, 0.0354, 0.149], ["O", 0.0152, 0.9666, 0.1522], ["O", 0.9825, 0.1414, 0.8171], ["Nb", 0.0941, 0.3515, 0.2135], ["Nb", 0.3503, 0.9196, 0.9699], ["O", 0.5847, 0.8562, 0.1702]]}, "structure_after_r2scan": {"lattice_angstrom": [[11.306, -0.295, 0.124], [-0.295, 11.056, 0.156], [0.124, 0.156, 11.061]], "sites_fractional": [["O", 0.9931, 0.3443, 0.6975], ["O", 0.2745, 0.2888, 0.3454], ["O", 0.7742, 0.5575, 0.5038], ["O", 0.9341, 0.3686, 0.1812], ["Nb", 0.3486, 0.3626, 0.4911], ["O", 0.6398, 0.8915, 0.7516], ["O", 0.8337, 0.306, 0.9066], ["O", 0.6099, 0.6382, 0.1106], ["N", 0.8547, 0.9715, 0.4489], ["Hf", 0.2455, 0.5973, 0.0256], ["Hf", 0.4678, 0.6969, 0.4949], ["O", 0.5263, 0.6657, 0.8735], ["O", 0.3131, 0.5943, 0.2086], ["Hf", 0.4549, 0.2153, 0.7004], ["O", 0.1906, 0.2006, 0.1425], ["O", 0.4379, 0.0317, 0.0867], ["Hf", 0.2711, 0.8914, 0.4027], ["O", 0.5571, 0.5646, 0.6017], ["O", 0.3882, 0.3944, 0.6631], ["O", 0.1824, 0.9487, 0.004], ["Nb", 0.8588, 0.2498, 0.7583], ["O", 0.9671, 0.9195, 0.9088], ["O", 0.3815, 0.4743, 0.9574], ["Hf", 0.2652, 0.3027, 0.9897], ["O", 0.6377, 0.2032, 0.0616], ["Hf", 0.9054, 0.7689, 0.8167], ["Hf", 0.986, 0.9432, 0.5724], ["O", 0.1048, 0.459, 0.3387], ["O", 0.9889, 0.6167, 0.8299], ["O", 0.7669, 0.6216, 0.7669], ["Nb", 0.6435, 0.0392, 0.8344], ["N", 0.7935, 0.7372, 0.9777], ["O", 0.6997, 0.0004, 0.9812], ["Nb", 0.718, 0.5562, 0.3444], ["Hf", 0.2142, 0.5989, 0.3618], ["O", 0.1391, 0.582, 0.6126], ["Hf", 0.7997, 0.2912, 0.093], ["Hf", 0.157, 0.1527, 0.4471], ["Nb", 0.0311, 0.0556, 0.9813], ["O", 0.2603, 0.9554, 0.2239], ["O", 0.6907, 0.3841, 0.3105], ["Hf", 0.6665, 0.5944, 0.9376], ["N", 0.4932, 0.2765, 0.4922], ["O", 0.0509, 0.1106, 0.6033], ["Nb", 0.699, 0.5117, 0.6604], ["Hf", 0.4266, 0.5457, 0.7854], ["Hf", 0.8965, 0.0484, 0.2822], ["Hf", 0.0884, 0.4986, 0.7587], ["O", 0.6974, 0.1371, 0.4834], ["O", 0.2987, 0.1365, 0.6919], ["O", 0.2741, 0.7171, 0.4944], ["O", 0.5883, 0.4541, 0.8139], ["O", 0.3643, 0.5251, 0.4387], ["O", 0.5392, 0.0609, 0.6481], ["O", 0.5723, 0.6314, 0.3518], ["O", 0.7539, 0.3545, 0.6617], ["N", 0.3542, 0.7708, 0.0522], ["O", 0.4005, 0.2589, 0.8695], ["O", 0.7599, 0.1596, 0.2424], ["O", 0.7756, 0.9338, 0.1982], ["Hf", 0.2221, 0.7432, 0.6767], ["Hf", 0.7113, 0.965, 0.5758], ["O", 0.4174, 0.7955, 0.3397], ["O", 0.1099, 0.9599, 0.4399], ["Nb", 0.6184, 0.2308, 0.3839], ["O", 0.4741, 0.9928, 0.8628], ["O", 0.6864, 0.4299, 0.0302], ["O", 0.0661, 0.8229, 0.6878], ["O", 0.4069, 0.702, 0.6741], ["O", 0.1966, 0.2954, 0.5605], ["O", 0.2408, 0.6081, 0.8273], ["O", 0.3112, 0.0771, 0.3998], ["O", 0.1483, 0.7571, 0.3162], ["O", 0.4117, 0.2775, 0.1014], ["O", 0.1864, 0.3643, 0.8247], ["O", 0.5251, 0.1261, 0.2829], ["O", 0.1092, 0.6924, 0.0615], ["O", 0.1737, 0.1509, 0.9149], ["O", 0.9249, 0.1534, 0.0651], ["Hf", 0.5411, 0.3176, 0.9684], ["Hf", 0.1303, 0.8407, 0.1544], ["O", 0.8431, 0.8615, 0.6683], ["O", 0.5714, 0.8435, 0.5364], ["O", 0.0309, 0.182, 0.3272], ["N", 0.8126, 0.6602, 0.2476], ["Hf", 0.4544, 0.8965, 0.7], ["O", 0.3207, 0.9038, 0.5846], ["Hf", 0.4654, 0.7126, 0.189], ["Hf", 0.3448, 0.1309, 0.2166], ["Nb", 0.7413, 0.7707, 0.1343], ["Hf", 0.1434, 0.209, 0.7372], ["N", 0.1626, 0.4295, 0.0795], ["O", 0.777, 0.0936, 0.7143], ["O", 0.3063, 0.8539, 0.8149], ["O", 0.6047, 0.2094, 0.824], ["Hf", 0.6265, 0.0371, 0.1501], ["O", 0.0067, 0.9606, 0.1598], ["O", 0.98, 0.1438, 0.8268], ["Nb", 0.0926, 0.3438, 0.215], ["Nb", 0.345, 0.9204, 0.9747], ["O", 0.5802, 0.8545, 0.1547]]}, "run_times": ["r²SCAN and HSE06 on the channel's crystal in our DFT code (8 atoms): 279 s on 16 vCPUs (AMD EPYC).", "melt, quench and vibrations of the glass with PET-MAD, 6 runs (101 atoms): 1,010 to 2,439 s each on 4 vCPUs (AMD EPYC, Intel Xeon).", "r²SCAN relaxation of the glass in our DFT code, 6 runs (101 atoms): 142 to 716 s each on 16 vCPUs (AMD EPYC, Intel Xeon).", "levels of the glass in our DFT code, once with HSE06 and twice with dielectric-dependent PBE0, 6 runs (101 atoms): 367 to 940 s each on 16 vCPUs (AMD EPYC, Intel Xeon).", "melt and quench of the insulator on the channel with PET-MAD, 10 runs (240 atoms): 1,214 to 1,780 s each on 16 vCPUs (AMD EPYC).", "r²SCAN relaxation of the stack in our DFT code, 10 runs (240 atoms): 435 to 1,199 s each on 16 vCPUs (Intel Xeon)."]}